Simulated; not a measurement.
{"formula": "NaH2SI", "space_group": "Pmma", "property": "electric field gradients and quadrupole couplings", "method": {"name": "r²SCAN+rVV10", "program": "dft", "known_error": "In our tests on 74 crystals, 83 quadrupole couplings of various elements lay typically 10% from the measured ones, and within 25% four times in five, though small ones can be far off."}, "notes": ["The gradients are for atoms at rest. Vzz is the tensor's principal value of largest size. A coupling is the size of eQVzz/h, for the isotope's tabulated quadrupole moment Q (Stone, IAEA, INDC(NDS)-0833, 2021).", "Spin–orbit coupling is left out, which can move the gradients at and beside I. In our tests it moved some heavy elements' by next to nothing, and Bi's in Bi₂Se₃ by over half.", "Our tests had no ²H.", "The remaining notes are on the crystal's structure and ground state.", "The gap in r²SCAN+rVV10 is typically 20 to 30% too narrow, by our tests.", "With spin–orbit coupling a gap in r²SCAN+rVV10 is usually too narrow, so it needn't be nearer the real one than the gap without."], "caution": "Some of these results are doubtful; see the notes after them.", "structure": {"cell": {"a": 7.875, "b": 4.485, "c": 6.617}, "sites": [["Na", "2a", 0, 0, 0], ["H", "4k", 0.25, 0.2172, 0.4635], ["S", "2e", 0.25, 0, 0.3215], ["I", "2f", 0.25, 0.5, 0.8337]], "relaxed_in": "r²SCAN+rVV10", "starting_structure": "a calculated one, made by putting other elements into a structure from the Materials Project or the Crystallography Open Database and relaxing it with the learned potential PET-OMat"}, "values": {"sites": {"Na": {"Vzz_1e21_V_per_m2": -0.119, "asymmetry": 0.89, "isotope": "23Na", "quadrupole_coupling_size_MHz": 0.3, "highest_NQR_line_MHz": 0.168}, "H": {"Vzz_1e21_V_per_m2": 1.98, "asymmetry": 0.15, "isotope": "2H", "quadrupole_coupling_size_MHz": 0.137, "highest_NQR_line_MHz": 0.108}, "S": {"Vzz_1e21_V_per_m2": -20.5, "asymmetry": 0.66, "isotope": "33S", "quadrupole_coupling_size_MHz": 34.3, "highest_NQR_line_MHz": 18.4}, "I": {"Vzz_1e21_V_per_m2": -2.73, "asymmetry": 0.02, "Vzz_axis": "along a", "isotope": "127I", "quadrupole_coupling_size_MHz": 45.5, "highest_NQR_line_MHz": 13.6}}}, "ground_state": {"method": "r²SCAN+rVV10", "program": "dft", "energy_above_hull_meV_per_atom": 26, "magnetic_order": "none"}, "notes_on_the_results": {"notes": ["By Löwdin's projections, I's p orbital along the axis of Vzz holds 1.91 electrons, and the two across it 1.89 each on average. These counts move charge from anions to cations, so they compare only between sites with like neighbours, and to about 0.03 electron. In our tests an imbalance of under 0.2 electron followed the gradient poorly.", "Where the asymmetry is near 1, Vzz's sign and axis say little."]}, "run_times": {"this_property": ["r²SCAN+rVV10 single point with electric field gradients (10 atoms, 168 k-points): 18 s on 4 vCPUs (Intel Xeon).", "r²SCAN+rVV10 single point (10 atoms, 168 k-points): 17 s on 4 vCPUs (Intel Xeon).", "Together these used 2.3 vCPU-minutes."]}}